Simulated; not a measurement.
{"pair": "V–Nb", "atomic_numbers": [23, 41], "series": ["Short-range repulsion between V and another atom", "Short-range repulsion between Nb and another atom"], "about": "The energy of two neutral atoms as they're pushed together, over that of the separate atoms in the same method. It sets how an ion scatters and slows in plasma etching, sputtering and implantation. Each value is that of the lowest electronic state found with the nuclei at rest. A real collision can be too fast to stay in that state, and can eject electrons, and in a solid the neighbours change the last few eV.", "method": "All-electron calculations in PySCF, spin-unrestricted, with scalar relativity (spin-free X2C), Gaussian nuclei, density fitting and no spin–orbit coupling. The basis is Dyall's uncontracted all-electron triple-zeta one, to which we added even-tempered diffuse functions, and d and f functions in its gaps. It has no counterpoise correction. Of the functionals, r²SCAN is the main one, and only ωB97M-V has a term for dispersion.", "search": "At each distance r²SCAN searched the spins and the numbers of filled σ, π, δ and φ orbitals, in the like double-zeta basis, with real orbitals and the symmetry C2v. It moved one electron at a time, tried the neighbouring distances' configurations and orbitals, and tried opposite spins on the two atoms. The other methods ranked up to twelve of its configurations within 2 eV of its lowest, in that basis. Its own lowest few and each of theirs were then run in the triple-zeta basis, where each method gives its lowest. They all start from r²SCAN's orbitals, so they can miss a state that it puts higher or lacks, as where Hartree–Fock would part the two spins further, or slide into another of the same symmetry. No solution's stability was tested, so one may be a saddle point, and too high. For each free atom, up to eight within 2 eV were run in every method. A d-block atom was also run from every high-spin filling of its s and d orbitals, and of their hybrids. Under about 100 eV, Hartree–Fock then made a like search of its own for the pair, and gives the lower of its two results. MP2 and CCSD(T) weren't run on that search's states.", "correlated_methods": "CCSD(T) is unrestricted MP2 in the triple-zeta basis, plus the difference between CCSD(T) and MP2 in the double-zeta one, without its highest empty orbitals. For the pair it's the lowest over the configurations that are lowest in r²SCAN, ωB97M-V or MP2. A run with an amplitude over 0.6 has broken down, and isn't counted, for the pair or for an atom. CCSD(T) also needs the same Hartree–Fock determinant in both bases. So under 100 eV it isn't given where a jump in the difference between their MP2 correlation energies suggests otherwise, as at about 0.2% of points. MP2 and CCSD(T) correlate the outer 36 of the 64 electrons, and are given only at distances where a gap still lies between those and the rest. In MP2 tests of four heavy pairs that freeze shallow shells, that raised the repulsion by up to 4% at 20 to 110 eV, and by up to 16% at a few eV.", "formulas": "ZBL, Kr–C and Molière aren't calculations of this pair. They're the general screened Coulomb formulas that simulators of sputtering and implantation use, with the last two on Firsov's screening length, as in SDTrimSP's manual (Mutzke et al., report IPP 2019-02).", "numerical_checks": "A sample of 89 pairs was searched again, about twice as widely. Atoms with open d shells are the hardest to search, and there is one such atom in 39 of those pairs, and two in 14. Of the sample's 1845 distances, the second search was over 0.05 eV lower at 5 (at worst by 0.08 eV, for Mg–La at 2.2 Å, or 4% of its energy of 2.11 eV), and the first at 4 (at worst by 0.12 eV, for Br–Zr at 2 Å, or 7.1% of its energy of -1.67 eV). At 24 test geometries of 12 pairs, a much finer grid, exact integrals on the same density, and dropping fewer nearly dependent functions each moved r²SCAN's repulsion by at most 0.004 eV, and at most 0.7%.", "lab_check": "This sort of pair hasn't been checked against measurements, which we have only for pairs of noble gases. Pairs of noble gases missed our check against 26 curves of 14 pairs, which were fitted to the scattering of fast beams between 1954 and 1974, and mostly come from one review (Leonas, Sov. Phys. Usp. 15, 266 (1973)). At the middles of those curves, from 0.4 to 78 eV, r²SCAN's closest approach is off by a mean 5.4% (the mark was 5%, the signed mean is +3.7% and the worst 13%), CCSD(T)'s by 5.4% and the ZBL formula's by 9.7%. In its changes between pairs, of a mean 0.61 Å, r²SCAN is off by 21% (the mark was a third), with the right sign in 219 of the 222 over 0.1 Å.", "doubts": ["CCSD(T) puts the free V atom's configuration that is lowest in r²SCAN 0.3 eV over another. So the two methods' curves end in unlike atoms, and r²SCAN's last few eV are less sure, as are the formulas' errors against them.", "Some of these results are doubtful; see the notes after them."], "free_atoms_in_r²SCAN": {"V": {"spin": 5, "highest_filled_level_eV": -2.8, "spin_in_other_methods": {"ωB97M-V": 3, "Hartree–Fock": 3, "CCSD(T)": 3}}, "Nb": {"spin": 5, "highest_filled_level_eV": -3.63}}, "energies_eV": [{"distance_Å": 0.25, "r²SCAN": 9756.7, "LDA": 9733.7, "PBE0": 9751.2, "ωB97M-V": 9755.9, "Hartree–Fock": 9766.9, "ZBL": 9881.4, "Kr–C": 9741.7, "Molière": 9742.1}, {"distance_Å": 0.3, "r²SCAN": 6491.7, "LDA": 6471.1, "PBE0": 6487.4, "ωB97M-V": 6491.4, "Hartree–Fock": 6504.1, "ZBL": 6409.1, "Kr–C": 6363.6, "Molière": 6588.0}, {"distance_Å": 0.35, "r²SCAN": 4348.8, "LDA": 4333.7, "PBE0": 4345.8, "ωB97M-V": 4348.8, "Hartree–Fock": 4357.1, "MP2": 4351.3, "CCSD(T)": 4352.6, "ZBL": 4338.8, "Kr–C": 4328.8, "Molière": 4662.5}, {"distance_Å": 0.4, "r²SCAN": 3009.2, "LDA": 2996.8, "PBE0": 3007.1, "ωB97M-V": 3009.2, "Hartree–Fock": 3016.7, "MP2": 3009.9, "CCSD(T)": 3011.4, "ZBL": 3037.3, "Kr–C": 3037.0, "Molière": 3407.2}, {"distance_Å": 0.45, "r²SCAN": 2160.2, "LDA": 2149.2, "PBE0": 2158.8, "ωB97M-V": 2160.1, "Hartree–Fock": 2168.9, "MP2": 2159.4, "CCSD(T)": 2161.7, "ZBL": 2184.2, "Kr–C": 2184.2, "Molière": 2548.2}, {"distance_Å": 0.5, "r²SCAN": 1586.7, "LDA": 1576.3, "PBE0": 1585.2, "ωB97M-V": 1586.1, "Hartree–Fock": 1594.9, "MP2": 1584.6, "CCSD(T)": 1587.1, "ZBL": 1605.7, "Kr–C": 1603.5, "Molière": 1938.6}, {"distance_Å": 0.6, "r²SCAN": 898.5, "LDA": 890.4, "PBE0": 897.4, "ωB97M-V": 898.0, "Hartree–Fock": 905.5, "MP2": 897.0, "CCSD(T)": 899.0, "ZBL": 913.9, "Kr–C": 908.2, "Molière": 1163.3}, {"distance_Å": 0.7, "r²SCAN": 523.3, "LDA": 516.6, "PBE0": 522.9, "ωB97M-V": 523.3, "Hartree–Fock": 531.6, "MP2": 522.0, "CCSD(T)": 523.7, "ZBL": 548.0, "Kr–C": 541.7, "Molière": 721.5}, {"distance_Å": 0.8, "r²SCAN": 297.5, "LDA": 291.9, "PBE0": 297.3, "ωB97M-V": 297.6, "Hartree–Fock": 305.3, "MP2": 293.5, "CCSD(T)": 297.5, "ZBL": 341.6, "Kr–C": 336.0, "Molière": 457.7}, {"distance_Å": 0.9, "r²SCAN": 170.7, "LDA": 165.8, "PBE0": 170.5, "ωB97M-V": 170.7, "Hartree–Fock": 179.5, "MP2": 166.8, "CCSD(T)": 170.7, "ZBL": 219.4, "Kr–C": 214.6, "Molière": 295.1}, {"distance_Å": 1.0, "r²SCAN": 99.37, "LDA": 94.99, "PBE0": 99.25, "ωB97M-V": 99.34, "Hartree–Fock": 108.2, "MP2": 95.29, "CCSD(T)": 99.25, "ZBL": 144.5, "Kr–C": 140.2, "Molière": 192.7}, {"distance_Å": 1.1, "r²SCAN": 57.82, "LDA": 53.71, "PBE0": 57.77, "ωB97M-V": 57.84, "Hartree–Fock": 66.92, "MP2": 53.33, "CCSD(T)": 57.6, "ZBL": 97.11, "Kr–C": 93.14, "Molière": 127.2}, {"distance_Å": 1.2, "r²SCAN": 32.75, "LDA": 28.79, "PBE0": 32.78, "ωB97M-V": 32.82, "Hartree–Fock": 42.17, "MP2": 27.64, "CCSD(T)": 32.39, "ZBL": 66.5, "Kr–C": 62.73, "Molière": 84.59}, {"distance_Å": 1.3, "r²SCAN": 17.41, "LDA": 13.55, "PBE0": 17.53, "ωB97M-V": 17.55, "Hartree–Fock": 26.82, "MP2": 11.55, "CCSD(T)": 16.88, "ZBL": 46.3, "Kr–C": 42.69, "Molière": 56.67}, {"distance_Å": 1.4, "r²SCAN": 8.204, "LDA": 4.438, "PBE0": 8.432, "ωB97M-V": 8.442, "Hartree–Fock": 17.39, "MP2": 1.47, "CCSD(T)": 7.523, "ZBL": 32.74, "Kr–C": 29.3, "Molière": 38.19}, {"distance_Å": 1.5, "r²SCAN": 2.823, "LDA": -0.691, "PBE0": 3.209, "ωB97M-V": 3.36, "Hartree–Fock": 11.55, "MP2": -4.726, "CCSD(T)": 2.181, "ZBL": 23.47, "Kr–C": 20.24, "Molière": 25.87}, {"distance_Å": 1.6, "r²SCAN": -0.261, "LDA": -3.529, "PBE0": 0.276, "ωB97M-V": 0.544, "Hartree–Fock": 7.942, "MP2": -8.416, "CCSD(T)": -0.821, "ZBL": 17.05, "Kr–C": 14.07, "Molière": 17.6}, {"distance_Å": 1.8, "r²SCAN": -2.23, "LDA": -5.389, "PBE0": -1.568, "ωB97M-V": -1.316, "Hartree–Fock": 4.256, "MP2": -8.262, "CCSD(T)": -2.707, "ZBL": 9.307, "Kr–C": 6.884, "Molière": 8.242}], "closest_approach": {"about": "The turning point of a head-on collision with that energy in the centre-of-mass frame, by interpolating each method's energies.", "values": [{"energy_eV": 1, "distance_Å": {"r²SCAN": 1.549, "LDA": 1.46, "PBE0": 1.566, "ωB97M-V": 1.577, "MP2": 1.406, "CCSD(T)": 1.531, "ZBL": 2.655, "Kr–C": 2.358, "Molière": 2.372}, "formulas'_errors_in_%_of_r²SCAN's_distance": {"ZBL": 71.4, "Kr–C": 52.2, "Molière": 53.1}, "of_the_methods_but_Hartree–Fock": {"spread_in_%_of_r²SCAN's_distance": 11.0, "against_ZBL": "all stop the atoms closer together"}}, {"energy_eV": 3, "distance_Å": {"r²SCAN": 1.496, "LDA": 1.423, "PBE0": 1.505, "ωB97M-V": 1.51, "MP2": 1.381, "CCSD(T)": 1.48, "ZBL": 2.212, "Kr–C": 2.037, "Molière": 2.071}, "formulas'_errors_in_%_of_r²SCAN's_distance": {"ZBL": 47.9, "Kr–C": 36.2, "Molière": 38.5}, "of_the_methods_but_Hartree–Fock": {"spread_in_%_of_r²SCAN's_distance": 8.6, "against_ZBL": "all stop the atoms closer together"}}, {"energy_eV": 10, "distance_Å": {"r²SCAN": 1.376, "LDA": 1.333, "PBE0": 1.378, "ωB97M-V": 1.378, "Hartree–Fock": 1.537, "MP2": 1.313, "CCSD(T)": 1.368, "ZBL": 1.776, "Kr–C": 1.695, "Molière": 1.749}, "formulas'_errors_in_%_of_r²SCAN's_distance": {"ZBL": 29.0, "Kr–C": 23.2, "Molière": 27.1}, "of_the_methods_but_Hartree–Fock": {"spread_in_%_of_r²SCAN's_distance": 4.8, "against_ZBL": "all stop the atoms closer together"}}, {"energy_eV": 30, "distance_Å": {"r²SCAN": 1.215, "LDA": 1.194, "PBE0": 1.215, "ωB97M-V": 1.215, "Hartree–Fock": 1.275, "MP2": 1.189, "CCSD(T)": 1.213, "ZBL": 1.426, "Kr–C": 1.394, "Molière": 1.462}, "formulas'_errors_in_%_of_r²SCAN's_distance": {"ZBL": 17.4, "Kr–C": 14.7, "Molière": 20.4}, "of_the_methods_but_Hartree–Fock": {"spread_in_%_of_r²SCAN's_distance": 2.2, "against_ZBL": "all stop the atoms closer together"}}, {"energy_eV": 100, "distance_Å": {"r²SCAN": 0.999, "LDA": 0.991, "PBE0": 0.999, "ωB97M-V": 0.999, "Hartree–Fock": 1.016, "MP2": 0.991, "CCSD(T)": 0.999, "ZBL": 1.092, "Kr–C": 1.082, "Molière": 1.159}, "formulas'_errors_in_%_of_r²SCAN's_distance": {"ZBL": 9.4, "Kr–C": 8.4, "Molière": 16.0}, "of_the_methods_but_Hartree–Fock": {"spread_in_%_of_r²SCAN's_distance": 0.8, "against_ZBL": "all stop the atoms closer together"}}, {"energy_eV": 300, "distance_Å": {"r²SCAN": 0.799, "LDA": 0.795, "PBE0": 0.798, "ωB97M-V": 0.799, "Hartree–Fock": 0.803, "MP2": 0.796, "CCSD(T)": 0.799, "ZBL": 0.829, "Kr–C": 0.825, "Molière": 0.896}, "formulas'_errors_in_%_of_r²SCAN's_distance": {"ZBL": 3.8, "Kr–C": 3.3, "Molière": 12.2}, "of_the_methods_but_Hartree–Fock": {"spread_in_%_of_r²SCAN's_distance": 0.4, "against_ZBL": "all stop the atoms closer together"}}, {"energy_eV": 1000, "distance_Å": {"r²SCAN": 0.581, "LDA": 0.579, "PBE0": 0.58, "ωB97M-V": 0.581, "Hartree–Fock": 0.582, "MP2": 0.58, "CCSD(T)": 0.581, "ZBL": 0.583, "Kr–C": 0.582, "Molière": 0.631}, "formulas'_errors_in_%_of_r²SCAN's_distance": {"ZBL": 0.5, "Kr–C": 0.3, "Molière": 8.7}, "of_the_methods_but_Hartree–Fock": {"spread_in_%_of_r²SCAN's_distance": 0.3, "against_ZBL": "all stop the atoms closer together"}}, {"energy_eV": 3000, "distance_Å": {"r²SCAN": 0.4004, "LDA": 0.3998, "PBE0": 0.4003, "ωB97M-V": 0.4004, "Hartree–Fock": 0.4008, "MP2": 0.4005, "CCSD(T)": 0.4005, "ZBL": 0.4018, "Kr–C": 0.4018, "Molière": 0.4215}, "formulas'_errors_in_%_of_r²SCAN's_distance": {"ZBL": 0.3, "Kr–C": 0.3, "Molière": 5.3}, "of_the_methods_but_Hartree–Fock": {"spread_in_%_of_r²SCAN's_distance": 0.2, "against_ZBL": "all stop the atoms closer together"}}]}, "momentum_transfer_cross_section": {"about": "The classical scattering integral of 1 − cos θ over the impact area, at that energy in the centre-of-mass frame, by our own quadrature. A calculated curve counts only where it's positive, so the pair's attraction is left out. The nuclear stopping is the energy that the moving atom loses to one at rest, integrated over the impact area, and so is that area times half its loss in a head-on collision. It's for the elements' mean masses, and leaves out electronic stopping.", "values": [{"energy_eV": 100, "area_Å²": {"r²SCAN": 3.58, "LDA": 3.52, "PBE0": 3.58, "ωB97M-V": 3.58, "MP2": 3.53, "CCSD(T)": 3.58, "ZBL": 4.41, "Kr–C": 4.31, "Molière": 4.87}, "formulas'_errors_in_%_of_r²SCAN's_area": {"ZBL": 23.0, "Kr–C": 20.3, "Molière": 35.9}, "nuclear_stopping": {"V on Nb": {"energy_in_the_laboratory_eV": 155, "eV_Å²": {"r²SCAN": 254.0, "ZBL": 312.0}}, "Nb on V": {"energy_in_the_laboratory_eV": 282, "eV_Å²": {"r²SCAN": 463.0, "ZBL": 570.0}}}}, {"energy_eV": 300, "area_Å²": {"r²SCAN": 2.35, "LDA": 2.33, "PBE0": 2.35, "ωB97M-V": 2.35, "MP2": 2.34, "CCSD(T)": 2.35, "ZBL": 2.61, "Kr–C": 2.59, "Molière": 3.02}, "formulas'_errors_in_%_of_r²SCAN's_area": {"ZBL": 11.1, "Kr–C": 10.0, "Molière": 28.7}, "nuclear_stopping": {"V on Nb": {"energy_in_the_laboratory_eV": 464, "eV_Å²": {"r²SCAN": 499.0, "ZBL": 555.0}}, "Nb on V": {"energy_in_the_laboratory_eV": 847, "eV_Å²": {"r²SCAN": 910.0, "ZBL": 1010.0}}}}, {"energy_eV": 1000, "area_Å²": {"r²SCAN": 1.33, "LDA": 1.32, "PBE0": 1.33, "ωB97M-V": 1.33, "MP2": 1.33, "CCSD(T)": 1.33, "ZBL": 1.35, "Kr–C": 1.34, "Molière": 1.59}, "formulas'_errors_in_%_of_r²SCAN's_area": {"ZBL": 1.7, "Kr–C": 1.2, "Molière": 20.0}, "nuclear_stopping": {"V on Nb": {"energy_in_the_laboratory_eV": 1548, "eV_Å²": {"r²SCAN": 940.0, "ZBL": 955.0}}, "Nb on V": {"energy_in_the_laboratory_eV": 2824, "eV_Å²": {"r²SCAN": 1710.0, "ZBL": 1740.0}}}}, {"energy_eV": 3000, "area_Å²": {"r²SCAN": 0.67, "LDA": 0.668, "PBE0": 0.669, "ωB97M-V": 0.67, "MP2": 0.67, "CCSD(T)": 0.67, "ZBL": 0.671, "Kr–C": 0.67, "Molière": 0.766}, "formulas'_errors_in_%_of_r²SCAN's_area": {"ZBL": 0.1, "Kr–C": 0.1, "Molière": 14.4}, "nuclear_stopping": {"V on Nb": {"energy_in_the_laboratory_eV": 4645, "eV_Å²": {"r²SCAN": 1420.0, "ZBL": 1420.0}}, "Nb on V": {"energy_in_the_laboratory_eV": 8471, "eV_Å²": {"r²SCAN": 2600.0, "ZBL": 2600.0}}}}]}, "electronic_states": {"about": "In r²SCAN. The screening is the energy as a share of the bare nuclei's repulsion. The spin is the excess of electrons with one spin over those with the other, or 2S. Where S² is well over S(S + 1), the determinant mixes several spin states, and its spin needn't be the true ground state's. Other methods' spins are given where their lowest configuration's differs. A dipole is positive if the second atom's end is. The next configuration's energy is over the lowest's, and is given only where one that was run lies within 1 eV. It has to differ in its numbers of σ, π, δ or φ electrons, or of doubly filled orbitals.", "values": [{"distance_Å": 0.25, "screening": 0.18, "electrons": "26 σ, 26 π, 12 δ", "spin": 2, "S²": 2.02, "highest_filled_level_eV": -5.78, "dipole_D": 3.37, "starts_tried": 11}, {"distance_Å": 0.3, "screening": 0.143, "electrons": "26 σ, 26 π, 12 δ", "spin": 2, "S²": 2.02, "highest_filled_level_eV": -5.54, "dipole_D": 3.26, "starts_tried": 17}, {"distance_Å": 0.35, "screening": 0.112, "electrons": "27 σ, 26 π, 11 δ", "spin": 4, "S²": 6.01, "highest_filled_level_eV": -5.05, "dipole_D": 1.49, "starts_tried": 19}, {"distance_Å": 0.4, "screening": 0.0886, "electrons": "27 σ, 26 π, 11 δ", "spin": 4, "S²": 6.01, "highest_filled_level_eV": -3.94, "dipole_D": 0.49, "next_configuration_eV": 0.06, "starts_tried": 26}, {"distance_Å": 0.45, "screening": 0.0716, "electrons": "27 σ, 28 π, 9 δ", "spin": 2, "S²": 2.01, "highest_filled_level_eV": -4.92, "dipole_D": -1.19, "next_configuration_eV": 0.65, "starts_tried": 18}, {"distance_Å": 0.5, "screening": 0.0584, "electrons": "28 σ, 28 π, 8 δ", "spin": 0, "S²": 0.0, "highest_filled_level_eV": -3.79, "dipole_D": -3.67, "next_configuration_eV": 0.82, "starts_tried": 13}, {"distance_Å": 0.6, "screening": 0.0397, "electrons": "28 σ, 28 π, 8 δ", "spin": 0, "S²": 0.0, "highest_filled_level_eV": -3.07, "dipole_D": -5.48, "starts_tried": 12}, {"distance_Å": 0.7, "screening": 0.027, "electrons": "28 σ, 28 π, 8 δ", "spin": 0, "S²": 0.0, "highest_filled_level_eV": -2.8, "dipole_D": -3.8, "spin_in_other_methods": {"Hartree–Fock": 2}, "next_configuration_eV": 0.97, "starts_tried": 8}, {"distance_Å": 0.8, "screening": 0.0175, "electrons": "28 σ, 28 π, 8 δ", "spin": 0, "S²": 0.01, "highest_filled_level_eV": -2.96, "dipole_D": -1.25, "spin_in_other_methods": {"Hartree–Fock": 2}, "next_configuration_eV": 0.79, "starts_tried": 8}, {"distance_Å": 0.9, "screening": 0.0113, "electrons": "28 σ, 28 π, 8 δ", "spin": 0, "S²": 0.0, "highest_filled_level_eV": -4.38, "dipole_D": 0.38, "starts_tried": 6}, {"distance_Å": 1.0, "screening": 0.00732, "electrons": "28 σ, 28 π, 8 δ", "spin": 0, "S²": 0.0, "highest_filled_level_eV": -5.48, "dipole_D": 0.73, "starts_tried": 6}, {"distance_Å": 1.1, "screening": 0.00468, "electrons": "28 σ, 28 π, 8 δ", "spin": 0, "S²": 0.0, "highest_filled_level_eV": -4.14, "dipole_D": 0.49, "starts_tried": 9}, {"distance_Å": 1.2, "screening": 0.00289, "electrons": "28 σ, 28 π, 8 δ", "spin": 0, "S²": 0.0, "highest_filled_level_eV": -3.28, "dipole_D": 0.18, "starts_tried": 25}, {"distance_Å": 1.3, "screening": 0.00167, "electrons": "28 σ, 28 π, 8 δ", "spin": 0, "S²": 0.0, "highest_filled_level_eV": -2.74, "dipole_D": -0.07, "spin_in_other_methods": {"Hartree–Fock": 2}, "next_configuration_eV": 1.0, "starts_tried": 25}, {"distance_Å": 1.4, "screening": 0.000846, "electrons": "28 σ, 28 π, 8 δ", "spin": 0, "S²": 0.0, "highest_filled_level_eV": -2.42, "dipole_D": -0.22, "spin_in_other_methods": {"Hartree–Fock": 2}, "next_configuration_eV": 0.36, "starts_tried": 32}, {"distance_Å": 1.5, "screening": 0.000312, "electrons": "29 σ, 28 π, 7 δ", "spin": 2, "S²": 2.0, "highest_filled_level_eV": -3.34, "dipole_D": -0.17, "spin_in_other_methods": {"LDA": 0, "ωB97M-V": 0, "Hartree–Fock": 0, "MP2": 0, "CCSD(T)": 0}, "next_configuration_eV": 0.17, "starts_tried": 32}, {"distance_Å": 1.6, "screening": -3.08e-05, "electrons": "29 σ, 28 π, 7 δ", "spin": 2, "S²": 2.01, "highest_filled_level_eV": -3.57, "dipole_D": 0.0, "spin_in_other_methods": {"Hartree–Fock": 0, "MP2": 0}, "next_configuration_eV": 0.64, "starts_tried": 31}, {"distance_Å": 1.8, "screening": -0.000296, "electrons": "30 σ, 28 π, 6 δ", "spin": 0, "S²": 1.22, "highest_filled_level_eV": -3.98, "dipole_D": 0.07, "spin_in_other_methods": {"LDA": 2, "PBE0": 2, "ωB97M-V": 2, "CCSD(T)": 2}, "next_configuration_eV": 0.04, "starts_tried": 35}]}, "convergence_with_the_basis": [{"distance_Å": 0.4, "r²SCAN_eV": {"double_zeta": 3035.9, "triple_zeta": 3009.2, "quadruple_zeta": 3006.0}, "triple_over_quadruple_in_%": 0.1}, {"distance_Å": 0.8, "r²SCAN_eV": {"double_zeta": 301.6, "triple_zeta": 297.5, "quadruple_zeta": 296.7}, "triple_over_quadruple_in_%": 0.3}, {"distance_Å": 1.2, "r²SCAN_eV": {"double_zeta": 33.26, "triple_zeta": 32.75, "quadruple_zeta": 32.56}, "triple_over_quadruple_in_%": 0.6}, {"distance_Å": 1.5, "r²SCAN_eV": {"double_zeta": 2.866, "triple_zeta": 2.823, "quadruple_zeta": 2.785}, "triple_over_quadruple_in_%": 1.4}], "against_VASP": {"about": "How close VASP's PAW files can come. These are other runs than those above: r²SCAN without spin and with Fermi smearing of 0.3 eV, for the pair and its atoms, so that both codes treat spin and occupations alike. The values are free energies. VASP had its PBE-made files, a cubic box of 11 Å and the stated cutoff. Its error is against PySCF with all electrons, and includes those of its frozen cores, its overlapping spheres, its cutoff and its box, and that of PySCF's basis. The box's reached 3.5% in tests with Cs, at 3 eV. VASP's error is given as a percentage only where the all-electron repulsion is over 3 eV. A null is a run that didn't converge or finish, as VASP's may not where its spheres overlap far.", "values": [{"distance_Å": 0.9, "all_electrons_eV": 166.4, "VASP_eV": {"V and Nb_pv at 400 eV": 116.9, "V_pv and Nb_sv at 400 eV": 152.6, "V_sv_GW and Nb_sv_GW at 900 eV": 186.6}, "error_in_%": {"V and Nb_pv at 400 eV": -29.7, "V_pv and Nb_sv at 400 eV": -8.3, "V_sv_GW and Nb_sv_GW at 900 eV": 12.1}}, {"distance_Å": 1.0, "all_electrons_eV": 95.08, "VASP_eV": {"V and Nb_pv at 400 eV": 73.07, "V_pv and Nb_sv at 400 eV": 92.79, "V_sv_GW and Nb_sv_GW at 900 eV": 104.9}, "error_in_%": {"V and Nb_pv at 400 eV": -23.2, "V_pv and Nb_sv at 400 eV": -2.4, "V_sv_GW and Nb_sv_GW at 900 eV": 10.3}}, {"distance_Å": 1.1, "all_electrons_eV": 53.52, "VASP_eV": {"V and Nb_pv at 400 eV": 43.47, "V_pv and Nb_sv at 400 eV": 54.06, "V_sv_GW and Nb_sv_GW at 900 eV": 57.49}, "error_in_%": {"V and Nb_pv at 400 eV": -18.8, "V_pv and Nb_sv at 400 eV": 1.0, "V_sv_GW and Nb_sv_GW at 900 eV": 7.4}}, {"distance_Å": 1.2, "all_electrons_eV": 28.41, "VASP_eV": {"V and Nb_pv at 400 eV": 23.94, "V_pv and Nb_sv at 400 eV": 29.3, "V_sv_GW and Nb_sv_GW at 900 eV": 29.92}, "error_in_%": {"V and Nb_pv at 400 eV": -15.7, "V_pv and Nb_sv at 400 eV": 3.1, "V_sv_GW and Nb_sv_GW at 900 eV": 5.3}}, {"distance_Å": 1.3, "all_electrons_eV": 12.97, "VASP_eV": {"V and Nb_pv at 400 eV": 11.4, "V_pv and Nb_sv at 400 eV": 14.03, "V_sv_GW and Nb_sv_GW at 900 eV": 13.46}, "error_in_%": {"V and Nb_pv at 400 eV": -12.1, "V_pv and Nb_sv at 400 eV": 8.2, "V_sv_GW and Nb_sv_GW at 900 eV": 3.8}}, {"distance_Å": 1.4, "all_electrons_eV": 3.593, "VASP_eV": {"V and Nb_pv at 400 eV": 3.52, "V_pv and Nb_sv at 400 eV": 4.819, "V_sv_GW and Nb_sv_GW at 900 eV": 3.672}, "error_in_%": {"V and Nb_pv at 400 eV": -2.0, "V_pv and Nb_sv at 400 eV": 34.1, "V_sv_GW and Nb_sv_GW at 900 eV": 2.2}}, {"distance_Å": 1.5, "all_electrons_eV": -1.864, "VASP_eV": {"V and Nb_pv at 400 eV": -1.288, "V_pv and Nb_sv at 400 eV": -0.693, "V_sv_GW and Nb_sv_GW at 900 eV": -1.903}}, {"distance_Å": 1.6, "all_electrons_eV": -4.818, "VASP_eV": {"V and Nb_pv at 400 eV": -4.073, "V_pv and Nb_sv at 400 eV": -3.914, "V_sv_GW and Nb_sv_GW at 900 eV": -4.863}}, {"distance_Å": 1.8, "all_electrons_eV": -6.814, "VASP_eV": {"V and Nb_pv at 400 eV": -6.317, "V_pv and Nb_sv at 400 eV": -6.475, "V_sv_GW and Nb_sv_GW at 900 eV": -6.834}}, {"distance_Å": 2.0, "all_electrons_eV": -6.685, "VASP_eV": {"V and Nb_pv at 400 eV": -6.527, "V_pv and Nb_sv at 400 eV": -6.582, "V_sv_GW and Nb_sv_GW at 900 eV": -6.695}}, {"distance_Å": 2.2, "all_electrons_eV": -5.802, "VASP_eV": {"V and Nb_pv at 400 eV": -5.785, "V_pv and Nb_sv at 400 eV": -5.765, "V_sv_GW and Nb_sv_GW at 900 eV": -5.808}}]}, "notes_on_the_results": {"doubts": ["At 0.7, 1.8 Å a coupled-cluster amplitude is over 0.25, so one determinant describes the pair poorly, and MP2 and CCSD(T) are less sure there.", "At 1.2, 1.3, 1.4, 1.5, 1.6, 1.8 Å MP2 is over 1.5 eV and over 10% from CCSD(T), so its second order isn't enough there."]}, "run_times": ["a free atom's levels in PySCF, in r²SCAN and then Hartree–Fock, to choose its frozen core, 2 runs (1 atoms): 5 to 13 s each on 16 vCPUs (AMD EPYC).", "all-electron runs of a free atom in PySCF: a search of its configurations in r²SCAN, and then LDA, PBE0, ωB97M-V, Hartree–Fock, MP2 and CCSD(T), 2 runs (1 atoms): 179 to 364 s each on 16 vCPUs (AMD EPYC).", "all-electron runs of the pair at each distance in PySCF: a search of its configurations in r²SCAN, and then LDA, PBE0, ωB97M-V, Hartree–Fock, MP2 and CCSD(T) (2 atoms): 14,302 s on 32 vCPUs (Intel Xeon).", "a search of the pair's configurations, in all-electron Hartree–Fock in PySCF (2 atoms): 2,325 s on 16 vCPUs (AMD EPYC).", "all-electron runs of a free atom in PySCF, from each high-spin filling of its s and d orbitals: r²SCAN, LDA, PBE0, ωB97M-V, Hartree–Fock, MP2 and CCSD(T), 2 runs (1 atoms): 87 to 454 s each on 16 vCPUs (Intel Xeon).", "all-electron r²SCAN single points without spin in PySCF, of the pair and its atoms (2 atoms): 172 s on 16 vCPUs (AMD EPYC)."]}